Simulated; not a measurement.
{"formula": "CaYPd2", "space_group": "P4/mmm", "property": "optical response and colour of a metal", "method": {"name": "r²SCAN", "program": "dft", "known_error": "In our tests on 21 metals, its reflectance near 633 nm missed the measured one by 4 percentage points in the median, but by 19 to 28 in copper, TiN and AuAl₂, and in an earlier test by 38 in VN."}, "notes": ["The spectrum is that of independent particles, without local fields or spin–orbit coupling. The free electrons' damping isn't calculated, but taken as 0.1 eV. The transitions between bands are smeared by 0.1 eV, and their lifetimes, which would smooth peaks and dips, are left out.", "A reflectance is a flat surface's at normal incidence, and the colour is that of its mirror reflection in daylight. They and ε are means over polarisations. The film is free-standing and has that mean ε, and the sunlight is AM1.5G. The sphere is far smaller than the wavelength, and a value for a range is a mean over photon energy.", "The lowest plasmon is taken as the first energy at which ε₁ rises through zero with an ε₂ under 2, or under 5 if that zero is sharp. The strongest peak of energy loss can lie far higher. Over 8 eV ε₁ often grazes zero, so the plasmon can be many eV wide, and another zero could have counted. Its energy hasn't been tested against measurement."], "caution": "The crystal's structure or ground state is in some doubt; see the notes after the results.", "values": {"unscreened_plasma_energy_of_free_electrons_eV": 5.48, "least_unscreened_plasma_energy_over_polarisations_eV": 5.41, "polarisation_of_plasmon_and_onset": "none, as they are those of the mean ε", "lowest_plasmon_eV": 10.02, "interband_onset_eV": null, "reflectance_percent": {"450 nm": 40, "550 nm": 59, "633 nm": 69, "650 nm": 70}, "permittivity_at_633_nm": {"ε1": -9.5, "ε2": 8.4}, "interband_ε2": {"0.5 eV": 33, "0.75 eV": 17, "1 eV": 23, "1.25 eV": 25, "1.5 eV": 20, "2 eV": 7.6, "3 eV": 5.4, "5 eV": 7.4}, "plasmonic_quality_−ε1/ε2_at_633_nm": 1.1, "colour_CIELAB": {"L*": 81, "a*": 1, "b*": 20, "C*": 20}, "sunlight_absorbed_by_an_opaque_piece_percent": 36, "daylight_through_a_10_nm_film_percent": 48, "width_of_hyperbolic_range_eV": 0.0, "absorption_of_a_small_sphere_in_water_um2_per_um3": {"400 to 700 nm": 36, "700 to 1350 nm": 5.4}, "mean_interband_ε2_from_800_to_2500_nm": 23}, "structure": {"cell": {"a": 3.504, "c": 7.062}, "sites": [["Ca", "1a", 0, 0, 0], ["Y", "1b", 0, 0, 0.5], ["Pd", "2h", 0.5, 0.5, 0.2709]], "relaxed_in": "r²SCAN", "starting_structure": "a calculated one from the Alexandria database"}, "ground_state": {"method": "r²SCAN", "program": "dft", "energy_above_hull_meV_per_atom": 0, "magnetic_order": "none"}, "notes_on_the_results": {"notes": ["The free electrons' plasma energy is 5.48 eV (5.4 across c and 5.6 along c). The mean ε₁ first rises through zero at 3.25 eV, but with an ε₂ of 5.3 that is too damped to count as a plasmon. The lowest zero that is sharp, or has little loss, is the plasmon at 10.02 eV.", "Up to 8 eV, the mean ε₂ of the transitions between bands has local peaks of 26 at 1.2 eV and 7.6 at 5.2 eV. It is already over 1 at 0.3 eV, the lowest energy that is looked at, so no onset is given. A clear window, in which it stays under 1 just above the plasmon, is looked for only where the plasmon lies under 5 eV.", "Between 0.5 and 5 eV, a small sphere of it in water absorbs with its most prominent peak at 2.52 eV, where its cross-section for each volume is 49 μm² per μm³ and ε is −2.9 + 5.3i. The sphere's plasmon needs ε₁ near −3.5 and a small ε₂.", "From 5.70 eV to 5.89 eV, ε₁ is negative for one polarisation and positive for another, and that is the widest of several such stretches. But to count as hyperbolic it has to be larger in size than ε₂ in both, and no such range is 0.05 eV wide. Within that stretch it comes nearest at 5.83 eV, where ε is −0.18 + 7.0i across c and 0.20 + 7.2i along c.", "The remaining notes are on the crystal's structure and ground state.", "Learned potentials relaxed some other structures of this formula and put them higher, and DFT didn't calculate them, so one may still be lower."]}, "run_times": {"this_property": ["r²SCAN single point with independent-particle optics (4 atoms, 648 k-points, 46 empty bands, k·p interpolation between the k-points): 6.2 min on 4 vCPUs (AMD EPYC)."]}}